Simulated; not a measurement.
{"formula": "Ni3Cu", "space_group": "P-6m2", "property": "surface energy and work function", "of": {"face": "(0 0 0 1)", "terminations": ["Ni, with Ni at 2.00 Å and Ni at 4.00 Å beneath it as cut", "Cu, with Ni at 2.07 Å beneath it as cut"]}, "method": {"name": "r²SCAN on a slab", "program": "dft", "known_error": "In our r²SCAN tests on four faces of Fe and Ni, work functions were 0.25 to 1.0 eV too low, and Fe's mean surface energy matched measurement; other magnets' are untested."}, "notes": ["The slab was started in the crystal's magnetic order, and no other was tried at the face.", "The surface stress is rough: in our test on one face of a metal, it went from 0.8 to 1.9 N/m with the mesh and the thickness.", "The moments are sizes, for each element's outermost atoms, however deep those lie. Each is within a sphere whose radius is about 0.4 of its atom's shortest bond, so a change in that bond at the face changes the value by that alone.", "The cut breaks 56.8 Ni–Cu (2.52 Å) bonds per nm², for the two new faces together.", "The slab's two sides differ, so its energy and stress are their means, and any pair of numbers is in the order of the terminations.", "The slab is bare and stoichiometric. A learned potential (PET-OMat) chose its cut and starting positions, from which r²SCAN relaxed it, with its middle held. A reconstruction may have been missed, and no other thickness was tried.", "The remaining notes are on the crystal's structure and ground state.", "r²SCAN can give a metal moments that are too large, or that the real one lacks, and can choose the wrong order."], "caution": "The crystal's structure or ground state is in some doubt; see the notes after the results.", "values": {"mean_surface_energy_J_per_m2": 1.83, "work_function_eV": [4.9, 4.97], "mean_tensile_surface_stress_averaged_over_directions_N_per_m": 2.1, "outer_atoms_move_out_from_slab_middle_A": [{"Ni": -0.01}, {"Cu": -0.03}], "moment_within_spheres_of_topmost_atoms_μB": [{"Ni": 0.87}, {"Ni": 0.66}], "their_moment_within_spheres_in_the_crystal_μB": [{"Ni": 0.71}, {"Ni": 0.71}]}, "structure": {"cell": {"a": 2.47, "c": 8.147}, "sites": [["Ni", "1a", 0, 0, 0], ["Ni", "2h", "1/3", "2/3", 0.2455], ["Cu", "1f", "2/3", "1/3", 0.5]], "relaxed_in": "r²SCAN", "starting_structure": "a calculated one from the Alexandria database", "slab": {"atoms": 8, "thickness_A": 16.3, "surface_cell": {"a": 2.47, "b": 2.47, "gamma": 120.0}}}, "ground_state": {"method": "r²SCAN", "program": "dft", "energy_above_hull_meV_per_atom": 37, "magnetic_order": "ferromagnetic", "kind_of_order_is_decided_in_this_method": false}, "notes_on_the_results": {"notes": ["The remaining notes are on the crystal's structure and ground state.", "Another structure of this formula, one from Alexandria in space group R-3m, lies 11 meV per atom below the crystal.", "The magnetic order is undecided, since the lowest states are too close to rank with confidence."]}, "run_times": {"this_property": ["The learned potential PET-OMat, first guess at the structure, which DFT may not use (4 atoms): 10 s on 4 vCPUs (AMD EPYC).", "The learned potential PET-OMat, screening and relaxations of candidate slabs, 3 runs (at most 96 atoms): from 29 s (1 face) to 1.8 min (14 faces) on 16 vCPUs (AMD EPYC), summing to 2.8 min.", "r²SCAN relaxation in a fixed cell, 4 runs (spin-polarised, cell with vacuum, 4 steps): from 17 s (8 atoms, 225 k-points) to 4.1 min (40 atoms, 45 k-points) on 16 vCPUs (AMD EPYC), summing to 8.2 min.", "r²SCAN single point, 4 runs (spin-polarised): from 39 s (4 atoms, 3,872 k-points) to 5.3 min (4 atoms, 4,928 k-points) on 4 vCPUs (AMD EPYC), summing to 9.8 min.", "r²SCAN single point, 4 runs (spin-polarised): from 1.9 min (20 atoms, 154 k-points, cell with vacuum) to 7.8 min (40 atoms, 88 k-points, cell with vacuum) on 16 vCPUs (AMD EPYC), summing to 17 min.", "Together these used 8.1 vCPU-hours.", "These runs were for 4 cuts of its faces together."]}}